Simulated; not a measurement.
{"formula": "CsCd4As3", "space_group": "P4/mmm", "property": "surface energy and band edges", "of": {"face": "(1 0 1)", "termination": "half a plane of Cs, with Cd at 0.68 Å beneath it as cut"}, "method": {"name": "r²SCAN+rVV10 on a slab, with HSE06 for the band edges that are marked so", "program": "dft", "known_error": "In our tests on ten faces, ionisation energies were on average 0.4 eV off in HSE06 and 0.8 in r²SCAN, and up to 1.1 and 1.7 too low (MgO), and seven faces' affinities 0.3 and 0.4 eV off on average, and up to 0.9 and 1.2; the surface energy is untested."}, "notes": ["The cut leaves half of one plane on each side, and a face that ends in a whole plane can have very different values.", "The cut breaks 7.6 Cd–As (2.70 to 2.86 Å) and 7.6 Cs–As (3.83 Å) bonds per nm², besides 7.6 Cd–Cd (3.18 Å) contacts, for the two new faces together.", "The slab is bare and stoichiometric. A learned potential (PET-OMat) chose its cut and starting positions, from which r²SCAN+rVV10 relaxed it, with its middle held. A reconstruction may have been missed."], "caution": "The crystal's structure or ground state is in some doubt; see the notes after the results.", "structure": {"cell": {"a": 4.498, "c": 10.788}, "sites": [["Cs", "1a", 0, 0, 0], ["Cd", "4i", 0, 0.5, 0.3365], ["As", "1b", 0, 0, 0.5], ["As", "2h", 0.5, 0.5, 0.1981]], "relaxed_in": "r²SCAN+rVV10", "starting_structure": "a measured one from the Crystallography Open Database", "slab": {"atoms": 80, "thickness_A": 20.8, "surface_cell": {"a": 9.0, "b": 11.69, "gamma": 90.0}}}, "values": {"surface_energy_J_per_m2": 0.54, "ionisation_energy_eV": 3.56, "electron_affinity_eV": 2.96, "ionisation_energy_hse06_eV": 3.63, "electron_affinity_hse06_eV": 2.79, "gap_at_face_eV": 0.61, "tensile_surface_stress_averaged_over_directions_N_per_m": -0.1, "outer_atoms_move_out_from_slab_middle_A": {"Cs": -0.21}}, "ground_state": {"method": "r²SCAN+rVV10", "program": "dft", "energy_above_hull_meV_per_atom": 0, "magnetic_order": "none"}, "notes_on_the_results": {"notes": ["The remaining notes are on the crystal's structure and ground state.", "An estimate puts this formula's other structure higher. It rests on a stored DFT result in the DFT code's r²SCAN, shifted by a fit to the scale of the DFT code's r²SCAN+rVV10. Only the shift depends on a structure that a learned potential relaxed.", "At its size, the gap in r²SCAN+rVV10 is typically 20 to 40% too narrow, by our tests, and can be under half the real one."]}, "run_times": {"this_property": ["The learned potential PET-OMat, first guess at the structure, which DFT may not use (8 atoms): 9 s on 4 vCPUs (AMD EPYC).", "The learned potential PET-OMat, screening and relaxations of candidate slabs, 3 runs (at most 128 atoms): from 50 s (1 face) to 4.1 min (13 faces) on 16 vCPUs (AMD EPYC), summing to 6.7 min.", "r²SCAN+rVV10 relaxation in a fixed cell, 6 runs (cell with vacuum): from 9 s (16 atoms, 16 k-points, 5 steps) to 2.1 min (80 atoms, 6 k-points, 6 steps) on 16 vCPUs (AMD EPYC), summing to 5.0 min.", "r²SCAN+rVV10 single point, 5 runs: from 15 s (16 atoms, 100 k-points) to 33 s (16 atoms, 25 k-points, cell with vacuum) on 4 vCPUs, summing to 1.8 min.", "r²SCAN+rVV10 single point, 7 runs (cell with vacuum): from 18 s (32 atoms, 25 k-points) to 94 s (80 atoms, 12 k-points) on 16 vCPUs, summing to 4.6 min.", "r²SCAN+rVV10 single point with band energies, 3 runs (cell with vacuum): from 26 s (32 atoms, 25 k-points, bands at 10 k-points) to 3.7 min (80 atoms, 12 k-points, bands at 14 k-points) on 16 vCPUs (AMD EPYC), summing to 5.2 min.", "r²SCAN+rVV10 single point with band energies, 2 runs (8 atoms, bands at 1 k-point): 9 s (72 k-points) and 10 s (147 k-points) on 4 vCPUs (Intel Xeon).", "HSE06 single point with band energies (8 atoms, 72 k-points, bands at 1 k-point): 30 s on 16 vCPUs (AMD EPYC).", "HSE06 single point, 3 runs (cell with vacuum): from 28 s (16 atoms, 9 k-points) to 3.2 min (48 atoms, 4 k-points) on 16 vCPUs, summing to 6.2 min.", "Together these used 7.7 vCPU-hours.", "These runs were for 3 cuts of its faces together."]}}